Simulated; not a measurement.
{"material": "amorphous SiO₂/largely crystalline HfO₂ with an oxide layer of 75% Th and 25% Mo", "family": "dipole layers between amorphous silica and largely crystalline hafnia", "design": {"dopant": "Mo", "codopant": "Th", "share": 75}, "added_cations_1e14_per_cm2": {"Mo": 1.81, "Th": 5.44}, "method": "Learned potentials made this structure. NEP89 quenched the two films, and PET-MAD relaxed them, and then, with every mass set to 25 u, melted the middle of the stack at 5000 K, held it at 3200 K for 4.5 ps, cooled it to 1400 K in 9 ps and then to 100 K, and relaxed it. r²SCAN at 500 eV (PAW, Γ point, dipole correction) then relaxed it for up to 12 steps, towards 0.12 eV/Å. Atoms tagged 0 stayed where the potentials put them, and those tagged 2 moved as one body. The undoped stacks' and crystalline oxides' values were calculated beforehand in the DFT code, with the same PAW files. A threshold shift is the vacuum step of a blank, which is the same stack with a layer of HfO₂, less this stack's.", "check_against_measurements": "This method missed its check: for six elements, differences between mean shifts were 0.32 V off, where 0.25 was allowed and predicting no change gives 0.44. That supports a large change's direction, and not its size. The other quantities are unchecked. No measured shift was compared for Mo. No measured shift was compared for Th.", "limits": "There is no silicon channel, gate metal or fixed charge, and the layer was put at the interface by hand. The potentials have no explicit long-range electrostatics. PET-MAD's energies favour large dipoles more than r²SCAN's do, so it probably exaggerates differences between layers. The slab's free faces can set its gap. The melt's height is fixed by an assumed volume for each oxide, which the added thickness mostly repeats.", "note": "This is one small glass. Its step scatters from glass to glass by 0.6 to 1.2 V, depending on the layer, so only the mean of many is a prediction. A state's shares are as the DFT code divides it among the atoms, and another division would give other shares.", "zero_of_the_shifts": "The blank only adds HfO₂ to HfO₂, which should shift nothing, yet its vacuum step lies 0.26 ± 0.05 V from that of the stack with no layer, for an unknown cause. So the zero of these shifts is unsure by about that much, and those from the blank were mostly more negative than the measured ones.", "threshold_shift_of_all_cells_V": {"mean": -0.302, "standard_error": 0.068, "cells": 125, "mean_from_the_stack_with_no_layer": -0.033}, "r2SCAN": {"vacuum_step_hafnia_less_silica_eV": -2.343, "slab_gap_eV": 1.975, "highest_filled_state_shares": {"O": 0.95, "Si": 0.05, "Hf": 0.0, "Mo": 0.0, "Th": 0.0}, "lowest_empty_state_shares": {"O": 0.38, "Si": 0.0, "Hf": 0.04, "Mo": 0.56, "Th": 0.02}, "threshold_shift_V": 0.718, "largest_force_left_eV_per_angstrom": 0.091, "dopants": {"Mo": {"effective_coordination_number": 3.96, "oxygen_bond_angstrom": 1.786, "share_of_its_oxygens_on_Si": 0.0, "share_of_its_oxygens_on_Hf": 0.67}, "Th": {"effective_coordination_number": 5.27, "oxygen_bond_angstrom": 2.31, "share_of_its_oxygens_on_Si": 0.28, "share_of_its_oxygens_on_Hf": 0.56}}, "Si_O_Si_bridges": 45, "oxygens_on_one_Si": 7, "O_O_bonds": 0}, "structure_from_the_learned_potentials": {"cell_angstrom": [10.5, 10.5, 30.0], "elements": "O Si O O O O O O O O O O O Si Si Si O O Si Si O O O O Si Si O Si Si O Si O Si O O O O Si O Si Si O O O Si O O O O O Si O O O O O O O Si O Si O Si O O Si Si Si Si O O O O Hf O O O Hf O O O Hf O O Hf O O Hf Hf O O Hf O O O O Hf O O O O Hf Hf O Hf O Hf Hf O Hf O O O Hf O O Hf O O Hf O O O Hf Hf O Hf O O O O Hf Hf O O Hf O O O O O Hf O O O O Mo O O O O O O Mo O Th Th O Th Th O O Th O O O O O Th O", "tags": "10011000111011110011001000001110011011000111110101101001111000011100110012112122211122112221111112212122222121121222112122112111221221122111222111111111111111111111111111", "positions_angstrom": [[0.118, 10.186, 16.826], [8.002, 7.991, 6.012], [7.133, 3.147, 7.383], [7.885, 6.69, 9.616], [2.902, 5.381, 10.87], [8.863, 3.274, 5.475], [6.727, 7.056, 5.625], [1.797, 2.548, 8.462], [4.087, 2.134, 17.579], [6.432, 5.298, 12.854], [9.074, 2.036, 19.136], [3.029, 1.208, 6.548], [6.24, 7.624, 13.842], [6.564, 9.133, 13.384], [1.798, 4.349, 11.512], [6.955, 6.203, 14.084], [7.755, 9.486, 5.35], [6.931, 1.698, 5.126], [6.361, 4.107, 11.771], [3.89, 10.336, 12.277], [6.109, 5.636, 7.758], [7.339, 0.576, 7.486], [1.27, 3.158, 10.623], [2.779, 5.827, 8.364], [5.842, 5.8, 6.171], [6.678, 1.872, 8.253], [9.803, 2.257, 7.931], [6.895, 0.259, 5.928], [3.201, 9.426, 9.439], [4.915, 3.442, 11.849], [3.936, 2.937, 13.052], [10.271, 7.116, 8.143], [10.006, 3.238, 6.612], [0.057, 9.578, 11.804], [9.432, 3.105, 10.215], [5.298, 10.439, 5.93], [6.682, 4.539, 10.229], [8.273, 2.253, 10.887], [10.113, 4.796, 7.058], [2.876, 5.554, 6.764], [8.895, 7.682, 8.801], [7.128, 1.823, 9.793], [8.051, 8.996, 12.536], [3.663, 10.379, 10.655], [0.24, 9.868, 10.131], [0.042, 0.9, 9.9], [8.03, 8.326, 7.596], [4.608, 3.24, 14.502], [1.516, 6.285, 6.179], [5.396, 9.712, 12.45], [9.2, 10.211, 12.606], [4.183, 9.732, 8.095], [7.56, 3.096, 12.09], [0.881, 2.665, 5.963], [4.234, 6.1, 6.04], [9.509, 8.763, 9.843], [9.291, 5.483, 16.973], [3.185, 7.9, 9.948], [3.487, 6.344, 9.74], [3.01, 3.944, 6.57], [10.464, 6.344, 6.719], [6.355, 4.455, 5.356], [4.367, 0.51, 7.133], [0.558, 5.383, 11.869], [1.565, 9.543, 9.274], [6.463, 5.834, 9.316], [2.219, 2.569, 6.882], [7.271, 3.165, 5.77], [0.313, 2.454, 9.369], [5.108, 6.458, 9.882], [9.401, 7.14, 5.713], [5.075, 1.674, 8.036], [0.398, 7.602, 13.881], [9.165, 10.103, 24.446], [8.588, 6.305, 13.887], [2.036, 1.874, 19.199], [5.665, 8.639, 23.053], [0.371, 3.082, 19.298], [2.165, 0.862, 22.866], [2.166, 3.387, 23.054], [7.416, 0.896, 24.822], [9.042, 6.215, 20.729], [5.402, 10.008, 19.53], [6.742, 8.889, 17.442], [7.414, 7.521, 23.342], [3.913, 6.147, 24.814], [7.403, 10.129, 21.025], [3.666, 3.153, 19.305], [2.165, 10.104, 24.447], [3.916, 8.955, 24.874], [9.163, 0.856, 22.863], [7.633, 3.474, 19.55], [7.278, 4.935, 20.854], [3.802, 1.344, 12.861], [0.282, 9.952, 20.672], [7.381, 7.457, 21.229], [7.639, 6.501, 17.285], [3.915, 0.897, 24.818], [2.165, 8.637, 23.055], [7.013, 4.456, 17.929], [5.666, 6.113, 22.861], [2.353, 6.07, 20.724], [3.915, 2.272, 23.347], [9.165, 3.382, 23.058], [5.665, 4.856, 24.443], [7.412, 3.706, 24.873], [3.914, 7.523, 23.344], [10.302, 6.447, 15.572], [7.414, 8.955, 24.869], [5.816, 0.994, 20.794], [5.741, 2.596, 19.502], [0.416, 3.704, 24.873], [9.533, 4.524, 19.812], [5.666, 10.105, 24.446], [9.167, 8.634, 23.055], [0.412, 6.145, 24.823], [9.129, 0.627, 20.672], [3.85, 1.75, 21.081], [9.168, 6.106, 22.862], [2.006, 0.545, 20.678], [2.159, 6.111, 22.864], [3.916, 3.706, 24.872], [1.862, 4.308, 19.899], [7.19, 8.77, 19.464], [0.414, 7.517, 23.348], [4.189, 4.806, 20.491], [5.634, 6.158, 20.716], [0.597, 3.246, 17.303], [0.416, 8.953, 24.874], [7.414, 6.148, 24.814], [3.927, 7.289, 21.22], [2.165, 4.855, 24.446], [7.414, 2.269, 23.348], [0.46, 6.942, 21.084], [7.529, 2.123, 21.235], [0.415, 2.269, 23.347], [5.665, 3.389, 23.052], [2.463, 9.75, 19.232], [8.844, 7.845, 16.182], [0.358, 1.995, 21.153], [5.668, 0.863, 22.865], [9.165, 4.854, 24.446], [0.413, 0.894, 24.818], [8.857, 2.224, 15.806], [0.999, 1.777, 14.854], [10.372, 4.43, 14.681], [10.462, 2.943, 15.631], [6.635, 5.682, 15.589], [8.819, 7.306, 19.032], [8.803, 9.924, 18.895], [2.765, 9.512, 13.071], [1.138, 7.725, 16.576], [9.631, 10.362, 14.137], [2.839, 6.238, 17.16], [2.147, 6.828, 18.818], [8.323, 10.279, 16.306], [4.666, 10.248, 17.354], [1.874, 5.506, 15.889], [1.373, 9.704, 14.809], [9.804, 7.012, 12.164], [6.181, 6.928, 18.964], [3.967, 7.393, 16.598], [5.643, 3.274, 16.421], [8.673, 0.93, 11.759], [6.83, 10.056, 14.649], [6.417, 1.192, 16.813], [2.531, 3.728, 12.838], [3.156, 10.169, 15.927], [0.479, 8.787, 18.526], [3.836, 4.78, 17.727]]}, "structure_after_r2SCAN": {"cell_angstrom": [10.5, 10.5, 30.0], "elements": "O Si O O O O O O O O O O O Si Si Si O O Si Si O O O O Si Si O Si Si O Si O Si O O O O Si O Si Si O O O Si O O O O O Si O O O O O O O Si O Si O Si O O Si Si Si Si O O O O Hf O O O Hf O O O Hf O O Hf O O Hf Hf O O Hf O O O O Hf O O O O Hf Hf O Hf O Hf Hf O Hf O O O Hf O O Hf O O Hf O O O Hf Hf O Hf O O O O Hf Hf O O Hf O O O O O Hf O O O O Mo O O O O O O Mo O Th Th O Th Th O O Th O O O O O Th O", "tags": "10011000111011110011001000001110011011000111110101101001111000011100110012112122211122112221111112212122222121121222112122112111221221122111222111111111111111111111111111", "positions_angstrom": [[0.236, 10.189, 16.676], [8.002, 7.991, 6.012], [7.133, 3.147, 7.383], [7.892, 6.698, 9.626], [3.088, 5.35, 10.84], [8.863, 3.274, 5.475], [6.727, 7.056, 5.625], [1.797, 2.548, 8.462], [4.221, 2.263, 17.459], [6.226, 5.277, 12.878], [9.184, 2.235, 18.983], [3.029, 1.208, 6.548], [6.246, 7.708, 13.619], [6.62, 9.234, 13.269], [1.887, 4.411, 11.466], [6.933, 6.284, 13.923], [7.755, 9.486, 5.35], [6.931, 1.698, 5.126], [6.275, 4.114, 11.761], [3.908, 10.319, 12.213], [6.109, 5.636, 7.758], [7.339, 0.576, 7.486], [1.273, 3.245, 10.597], [2.779, 5.827, 8.364], [5.842, 5.8, 6.171], [6.678, 1.872, 8.253], [9.803, 2.257, 7.931], [6.895, 0.259, 5.928], [3.165, 9.439, 9.397], [4.933, 3.251, 11.834], [3.897, 2.87, 13.03], [10.271, 7.116, 8.143], [10.006, 3.238, 6.612], [0.1, 9.662, 11.732], [9.435, 3.204, 10.16], [5.298, 10.439, 5.93], [6.502, 4.616, 10.229], [8.284, 2.363, 10.858], [10.113, 4.796, 7.058], [2.876, 5.554, 6.764], [8.895, 7.682, 8.801], [7.136, 1.88, 9.793], [8.102, 9.118, 12.445], [3.632, 10.394, 10.608], [0.244, 9.939, 10.055], [0.045, 0.975, 9.91], [8.03, 8.326, 7.596], [4.597, 3.167, 14.463], [1.516, 6.285, 6.179], [5.48, 9.884, 12.34], [9.252, 10.316, 12.53], [4.183, 9.732, 8.095], [7.586, 3.235, 12.048], [0.881, 2.665, 5.963], [4.234, 6.1, 6.04], [9.519, 8.813, 9.794], [9.368, 5.595, 16.861], [3.04, 7.918, 9.935], [3.507, 6.399, 9.708], [3.01, 3.944, 6.57], [10.464, 6.344, 6.719], [6.355, 4.455, 5.356], [4.367, 0.51, 7.133], [0.727, 5.525, 11.789], [1.545, 9.626, 9.165], [6.428, 5.913, 9.304], [2.219, 2.569, 6.882], [7.271, 3.165, 5.77], [0.321, 2.514, 9.354], [5.116, 6.699, 9.778], [9.401, 7.14, 5.713], [5.075, 1.674, 8.036], [0.416, 7.732, 13.846], [9.289, 10.305, 24.303], [8.539, 6.332, 13.615], [2.143, 2.075, 19.057], [5.789, 8.841, 22.91], [0.481, 3.285, 19.149], [2.289, 1.064, 22.723], [2.29, 3.589, 22.912], [7.54, 1.098, 24.679], [9.16, 6.412, 20.577], [5.538, 10.227, 19.385], [6.866, 9.105, 17.331], [7.538, 7.723, 23.2], [4.037, 6.349, 24.671], [7.522, 10.342, 20.9], [3.765, 3.359, 19.13], [2.29, 10.306, 24.305], [4.04, 9.157, 24.731], [9.287, 1.058, 22.72], [7.75, 3.679, 19.42], [7.396, 5.146, 20.715], [3.617, 1.279, 12.881], [0.412, 10.177, 20.556], [7.501, 7.669, 21.091], [7.739, 6.671, 17.141], [4.04, 1.099, 24.675], [2.29, 8.839, 22.912], [7.096, 4.64, 17.809], [5.79, 6.315, 22.718], [2.496, 6.268, 20.557], [4.039, 2.474, 23.204], [9.289, 3.584, 22.915], [5.789, 5.058, 24.3], [7.536, 3.908, 24.73], [4.038, 7.725, 23.202], [10.415, 6.514, 15.477], [7.538, 9.157, 24.726], [5.929, 1.206, 20.647], [5.856, 2.8, 19.367], [0.54, 3.906, 24.73], [9.647, 4.72, 19.679], [5.79, 10.307, 24.303], [9.291, 8.836, 22.912], [0.536, 6.347, 24.68], [9.247, 0.83, 20.521], [3.97, 1.949, 20.962], [9.293, 6.308, 22.719], [2.138, 0.771, 20.55], [2.284, 6.313, 22.721], [4.04, 3.908, 24.729], [1.961, 4.514, 19.752], [7.313, 8.98, 19.337], [0.539, 7.719, 23.205], [4.306, 5.01, 20.338], [5.747, 6.359, 20.564], [0.739, 3.393, 17.141], [0.54, 9.155, 24.731], [7.539, 6.35, 24.671], [4.064, 7.495, 21.095], [2.289, 5.057, 24.303], [7.538, 2.471, 23.205], [0.582, 7.158, 20.917], [7.652, 2.333, 21.097], [0.54, 2.471, 23.204], [5.789, 3.591, 22.909], [2.596, 9.946, 19.163], [8.897, 7.926, 15.979], [0.467, 2.22, 21.015], [5.792, 1.065, 22.723], [9.289, 5.056, 24.303], [0.537, 1.096, 24.675], [9.035, 2.303, 15.665], [1.156, 1.872, 14.708], [10.441, 4.535, 14.533], [10.618, 3.047, 15.476], [6.697, 5.836, 15.472], [8.937, 7.48, 18.887], [8.956, 10.09, 18.792], [2.893, 9.347, 12.981], [1.241, 7.696, 16.56], [9.708, 10.468, 14.051], [2.894, 6.371, 16.944], [2.382, 7.033, 18.696], [8.446, 10.414, 16.168], [4.825, 10.474, 17.188], [1.973, 5.578, 15.668], [1.487, 9.814, 14.66], [9.903, 7.115, 12.069], [6.299, 7.127, 18.826], [4.081, 7.388, 16.29], [5.758, 3.47, 16.284], [8.716, 1.072, 11.757], [6.872, 10.097, 14.58], [6.563, 1.399, 16.626], [2.556, 3.756, 12.808], [3.18, 10.084, 15.949], [0.661, 8.936, 18.47], [3.874, 4.892, 17.591]]}, "run_times": ["melt and quench of 2 cells with the learned potential PET-MAD, 64 runs (170 atoms): 2,316 to 6,025 s each on 4 vCPUs (AMD EPYC, Intel Xeon).", "r²SCAN relaxation, 127 runs (170 atoms): 137 to 1,621 s each on 16 vCPUs (AMD EPYC, Intel Xeon).", "HSE06 single point, 4 runs (170 atoms): 528 to 2,302 s each on 16 vCPUs (AMD EPYC, Intel Xeon)."]}